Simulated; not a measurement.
{"formula": "Na2Ca2F7", "space_group": "P-4m2", "property": "magnetic ground state among collinear orders", "method": {"name": "r²SCAN", "program": "dft", "known_error": "On insulators without a U in our tests, it told rightly whether a magnet has a net moment or is an antiferromagnet in 124 of 135, missed measured ordered moments by 0.4 μB on average, and gave an order to 9 of 22 that really have none. Its competing phases and elements may have used any of our builds. Put on one zero, their energies agreed within 0.13 meV per atom in nine of ten, but about one magnetic run in fifty ended in another state."}, "notes": ["The moments are spins alone, and a site's is that within a sphere whose radius is about 0.4 of its atom's shortest bond.", "A label such as F2 counts that element's sites, in the structure's order.", "Where the moments lie on non-metals, the gap in r²SCAN can be far narrower than a hybrid functional's."], "caution": "Some of these results are doubtful; see the notes after them.", "values": {"magnetic_order": "ferromagnetic", "kind_of_order_is_decided_in_this_method": false, "net_moment_μB_per_formula_unit": 1.0, "magnetisation_T": 0.078, "site_moments_μB": {"F2": 0.05, "F3": 0.49, "F5": 0.24}, "list_of_orders": [{"order": "parallel spins", "energy_meV_per_magnetic_atom": 0}, {"order": "spins opposed in half of the F3–F3 pairs at 3.95 Å and none at 9.61 Å", "energy_meV_per_magnetic_atom": 0.1}, {"order": "spins opposed in all of the F3–F3 pairs at 3.95 Å and none at 9.61 Å", "energy_meV_per_magnetic_atom": 0.2}, {"order": "spins opposed in none of the F3–F3 pairs at 3.95 Å and all at 9.61 Å", "energy_meV_per_magnetic_atom": 0.6}]}, "structure": {"cell": {"a": 3.955, "c": 9.609}, "sites": [["Na", "2g", 0, 0.5, 0.3757], ["Ca", "2g", 0, 0.5, 0.8599], ["F", "1a", 0, 0, 0], ["F", "1b", 0.5, 0.5, 0], ["F", "1c", 0.5, 0.5, 0.5], ["F", "2e", 0, 0, 0.2782], ["F", "2f", 0.5, 0.5, 0.2692]], "relaxed_in": "r²SCAN", "starting_structure": "a calculated one from the Alexandria database"}, "ground_state": {"method": "r²SCAN", "program": "dft", "energy_above_hull_meV_per_atom": 62}, "notes_on_the_results": {"notes": ["By their coarse meshes of k-points, the list's energies can be several meV off.", "The lowest orders that were compared lie within 1 meV per magnetic atom of each other, so in this method the crystal would order only below about 10 K, if at all, unless other pairs of spins couple more strongly.", "The magnetic order is undecided, since the lowest states are too close to rank with confidence. One of them has opposed spins and no net moment, and the values are for another.", "This is the lowest state found from seven collinear starts. The list's distances and energies, per magnetic atom, are from rougher runs with fewer k-points, on the structure relaxed from parallel spins. With the full k-points, and relaxed only where that promised a gain, the best other state lies 0.1 meV per magnetic atom higher. The gap depends on the order: in r²SCAN and on the same k-points, another state, with opposed spins and no net moment, has a gap that is 0.06 eV wider. In the rougher runs, an opposed order at +0.6 meV per magnetic atom has a gap in r²SCAN that is 0.17 eV wider than parallel spins'. The list leaves out further states, from +0.6 up. The atoms that count as magnetic here are 1/7 of the F."]}}